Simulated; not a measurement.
{"formula": "KCo2As2", "space_group": "I4/mmm", "property": "plasma frequency and Fermi velocity", "method": {"name": "r²SCAN", "program": "The DFT code and BoltzTraP2 26.3.1", "known_error": "In our tests on 28 metals, its plasma frequencies missed the measured ones by 13% in the median and were mostly too high, most of all in the magnets Fe and FeSn, at 1.7 and 2.6 times the measured."}, "notes": ["BoltzTraP2 interpolated the bands from 525 irreducible k-points. The sums over the Fermi surface are at 300 K, without spin–orbit coupling. The plasma frequency is Drude's, unscreened. All electrons are taken to have one mean free path λ, which isn't calculated. Correlations that make electrons heavier are left out."], "structure": {"cell": {"a": 3.741, "c": 13.666}, "sites": [["K", "2a", 0, 0, 0], ["Co", "4d", 0, 0.5, 0.25], ["As", "4e", 0, 0, 0.3462]], "relaxed_in": "r²SCAN", "starting_structure": "a calculated one from the Materials Project"}, "values": {"plasma_frequency_eV": 3.14, "rms_fermi_velocity_1e5_m_per_s": 4.55, "resistivity_times_mean_free_path_1e-16_ohm_m2": 23.3, "lowest_plasma_frequency_eV": 1.4, "highest_plasma_frequency_eV": 3.72, "resistivity_times_mean_free_path_along_best_axis_1e-16_ohm_m2": 16.6, "resistivity_times_mean_free_path_along_worst_axis_1e-16_ohm_m2": 119}, "ground_state": {"method": "r²SCAN", "program": "dft", "energy_above_hull_meV_per_atom": 0, "magnetic_order": "none"}, "notes_on_the_results": {"notes": ["The plasma frequency is 3.72 eV in the ab plane and 1.40 along c, with a root mean square of 3.14. On their own k-mesh, these sums have 0.35 states per eV and atom at the Fermi level.", "The resistivity times λ is 16.6 × 10⁻¹⁶ Ω m² in the ab plane and 119 along c, with a harmonic mean of 23.3."]}, "run_times": {"this_property": ["r²SCAN single point with band energies, 4 runs (5 atoms, 512 k-points): from 11 s (bands at 87 k-points) to 24 s (bands at 320 k-points) on 4 vCPUs (AMD EPYC), summing to 67 s.", "r²SCAN single point with band energies (5 atoms, 512 k-points, bands at 525 k-points): 11 s on 16 vCPUs (AMD EPYC).", "BoltzTraP2, band interpolation and Boltzmann transport, 3 runs (5 atoms, 6 bands): from 4 s (87 irreducible k-points) to 5 s (525 irreducible k-points) on 4 vCPUs (AMD EPYC), summing to 14 s.", "Together these used 8.3 vCPU-minutes."]}}